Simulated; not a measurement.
{"formula": "Sr2Pt4Sn3Ge", "space_group": "P-4m2", "property": "Bader charges", "method": {"name": "r²SCAN, with Bader's analysis of the density", "program": "our DFT code", "known_error": "In our tests on over 100 crystals, our DFT code's and VASP's mean charges of an element differed by 0.01 e in the median, and by about 0.3 e at most, in perchlorates, where our DFT code's match a calculation with all the electrons."}, "notes": ["Sites are numbered by element in the order of the structure's list, and are given only where an element's atoms differ by 0.05 e or more.", "A Bader charge is not an oxidation state: in a salt it's usually smaller, and in an alloy it also counts how the atoms share the space.", "Our own script averages the atoms' charges, and gives any maximum of the density on a bond between two like atoms of a non-metal or metalloid to those atoms.", "Electrons between the atoms, as in an electride, count as an atom's unless the density has a maximum there.", "The values leave out spin–orbit coupling."], "values": {"mean_charges_e": {"Sr": 1.45, "Pt": -1.2, "Sn": 0.57, "Ge": 0.2}, "charges_of_unlike_sites_e": {"Pt1": -1.06, "Pt2": -1.06, "Pt3": -1.34}, "mean_basin_volumes_Å3": {"Sr": 18.9, "Pt": 26.5, "Sn": 20.6, "Ge": 18.7}}, "structure": {"cell": {"a": 4.622, "c": 10.501}, "sites": [["Sr", "2g", 0, 0.5, 0.2519], ["Pt", "1a", 0, 0, 0], ["Pt", "1b", 0.5, 0.5, 0], ["Pt", "2g", 0, 0.5, 0.6186], ["Sn", "1c", 0.5, 0.5, 0.5], ["Sn", "2g", 0, 0.5, 0.8727], ["Ge", "1d", 0, 0, 0.5]], "relaxed_in": "r²SCAN", "starting_structure": "a calculated one from the Alexandria database"}, "ground_state": {"method": "r²SCAN", "program": "our DFT code", "energy_above_hull_meV_per_atom": 38, "magnetic_order": "none"}, "run_times": {"this_property": ["Our DFT code, r²SCAN single point with Bader charges (10 atoms, 384 k-points): 45 s on 4 vCPUs (AMD EPYC)."]}}